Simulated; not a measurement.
{"material": "Au(111) on TaN-ended Ta₂N(−12−11) (ε-Fe₂N structure)", "family": "metal films on conducting carbides and nitrides", "design": {"metal": "Au(111)", "substrate": "Ta2N(-12-11):TaN"}, "interface": "Au(111) on TaN-ended Ta₂N(−12−11) (ε-Fe₂N structure)", "metal_structure": "fcc", "model": "A clean film on a clean face, at 0 K. It is strained to a common cell with at least six of its atoms to a layer, and never to a smaller one or a multiple of that, even where the two lattices match, so it usually meets the face at many different sites. The work of adhesion is the work to part them, or twice the metal's surface energy if that is less. The contact angle follows from it by the Young–Dupré equation.", "method": "r²SCAN+rVV10 with PAW at 450 eV, in the DFT code. The learned potential PET-MAD searched for the face's reconstruction and the film's placing, and DFT relaxed the lowest that it found, with the ceramic's lower half held and the film's outer layers rigid. There is no dipole correction. Each material's crystal and surface energy, and an insulator's band edges, were calculated once beforehand, and aren't among this design's timed runs.", "check_against_measurements": {"summary": "The work of adhesion was compared with published wetting, mostly read at second hand (Samsonov 1980, Xiao 1996, Nicholas 1998, Frage 2002, and others). Nearly all is of liquid drops, whose works were divided by 0.78, the median ratio of the liquids' measured tensions to the calculated surface energies. Only six pairs on these crystals were scored, too few for a verdict. Changes between Ag, Cu, Co and Ni on TiN were 0.89 J/m² off, against 1.68 for predicting none. The one change of substrate was 2.7 J/m² off, against a single doubtful angle for Co on ZrN, so the least change is supported only for a change of metal. On TiN and TiC, Ag, Cu, Co and Sn came out 0.5 to 1.2 J/m² too high. Pairs that reacted in the laboratory or were disputed were left out, though some are allowed here, such as Co on TiC. The angle was not scored, and the height is unchecked. Those six are all on the rock salt structure. Two that were found later, Cu on Mo₂C and Ag on Ti₂SnC, were missed by 0.1 and 0.2 J/m². The second was calculated to wet fully, so its value is just twice silver's surface energy. The other structures are unchecked, as are films of Sb, Bi and compounds.", "properties": {"work of adhesion": {"bar": "missed, with an error in a change of 1.30 J/m² where at most 0.45 was allowed, on 4 independent changes where 8 were needed", "least_change_taken_as_resolved": "1.5 J/m²"}}}, "known_limit": "The work to part is the strained film's, while the metal's surface energy is the unstrained one. The contact angle, the cap on the work of adhesion and any interface energy therefore mix the two, and may be biased where the strain changes the film's area by over 5%, as it does in this cell. The size of that bias wasn't calculated.", "warnings": ["This face's ending names its highest atoms, or an ionic crystal's highest cation, which needn't make up its whole outer plane."], "work_of_adhesion_J_per_m2": 2.45, "work_to_part_J_per_m2": 3.07, "work_to_part_before_sides_relax_J_per_m2": 3.66, "work_to_part_by_PET_MAD_J_per_m2": 2.55, "given_back_as_sides_relax_J_per_m2": {"film": 0.18, "ceramic": 0.41}, "contact_angle_degrees": 0, "metal_surface_energy_J_per_m2": 1.22, "ceramic_surface_energy_mean_of_both_faces_J_per_m2": 2.78, "first_layer_above_highest_ceramic_atom_angstrom": 2.23, "first_layer_to_nearest_ceramic_atom": {"Au–Ta": {"least_angstrom": 2.64, "mean_angstrom": 2.83, "film_atoms": 15, "film_atoms_near_the_least": 14, "near_means_within_angstrom": 0.35}, "Au–N": {"least_angstrom": 2.88, "mean_angstrom": 3.32, "film_atoms": 15, "film_atoms_near_the_least": 7, "near_means_within_angstrom": 0.35}}, "in_the_top_angstrom_of_a_cell_of_the_bare_face": "2 N and 6 Ta", "area_angstrom2": 102.1, "film_principal_strains": [-0.0043, -0.0608], "angle_as_laid_between_film_shortest_in_plane_bond_and_face_shortest_repeat_degrees": 0.0, "k_mesh": [4, 2, 1], "crystals": ["Ta₂N is indexed in P-31m, with a = 5.279 Å, c = 4.921 Å, as DFT relaxed it. It started from the Materials Project's entry mp-1079438, which PET-MAD relaxed first."], "structure_relaxed_by_PET_MAD": {"cell_angstrom": [[7.217, 0.0, 0.0], [-2.849, 14.149, 0.0], [0.0, 0.0, 28.996]], "elements": ["Ta", "Ta", "Ta", "Ta", "Ta", "Ta", "N", "N", "N", "N", "Ta", "Ta", "Ta", "Ta", "Ta", "Ta", "N", "N", "Ta", "Ta", "Ta", "Ta", "Ta", "Ta", "N", "N", "N", "N", "Ta", "Ta", "Ta", "Ta", "Ta", "Ta", "N", "N", "Ta", "Ta", "Ta", "Ta", "Ta", "Ta", "N", "N", "N", "N", "Ta", "Ta", "Ta", "Ta", "Ta", "Ta", "N", "N", "Ta", "Ta", "Ta", "Ta", "Ta", "Ta", "N", "N", "N", "N", "Ta", "Ta", "Ta", "Ta", "Ta", "Ta", "N", "N", "Au", "Au", "Au", "Au", "Au", "Au", "Au", "Au", "Au", "Au", "Au", "Au", "Au", "Au", "Au", "Au", "Au", "Au", "Au", "Au", "Au", "Au", "Au", "Au", "Au", "Au", "Au", "Au", "Au", "Au", "Au", "Au", "Au", "Au", "Au", "Au", "Au", "Au", "Au", "Au", "Au", "Au", "Au", "Au", "Au", "Au", "Au", "Au", "Au", "Au", "Au", "Au", "Au", "Au", "Au", "Au", "Au", "Au", "Au", "Au"], "positions_angstrom": [[-0.985, 12.575, 13.602], [0.548, 5.542, 13.594], [4.306, 10.284, 13.661], [5.885, 3.213, 13.623], [2.366, 7.87, 13.699], [3.789, 0.716, 13.603], [4.16, 12.355, 13.392], [5.693, 5.269, 13.375], [0.31, 7.61, 13.368], [1.733, 0.516, 13.386], [-0.066, 9.714, 13.26], [1.544, 2.65, 13.38], [2.036, 12.149, 13.375], [3.561, 5.075, 13.334], [5.396, 7.38, 13.255], [6.857, 0.31, 13.253], [3.886, 8.629, 12.37], [5.336, 1.556, 12.386], [2.382, 9.85, 11.396], [3.843, 2.773, 11.381], [4.3, 12.196, 11.266], [5.762, 5.129, 11.258], [0.485, 7.506, 11.258], [1.895, 0.436, 11.262], [0.239, 9.645, 11.144], [1.701, 2.57, 11.201], [2.164, 11.988, 11.2], [3.626, 4.916, 11.179], [2.012, 14.137, 10.976], [3.412, 7.064, 10.984], [-1.916, 9.393, 10.961], [-0.441, 2.318, 10.974], [0.052, 11.775, 10.979], [1.502, 4.686, 10.995], [-1.424, 12.975, 9.951], [0.023, 5.898, 9.946], [5.746, 7.113, 8.975], [7.17, 0.038, 8.975], [0.46, 9.472, 8.974], [1.884, 2.397, 8.974], [2.39, 11.829, 8.974], [3.814, 4.754, 8.974], [2.184, 13.968, 8.788], [3.608, 6.893, 8.788], [-1.678, 9.251, 8.788], [-0.253, 2.177, 8.788], [-1.838, 11.378, 8.619], [-0.414, 4.303, 8.619], [0.067, 13.706, 8.619], [1.492, 6.631, 8.619], [3.411, 9.024, 8.574], [4.836, 1.95, 8.574], [1.892, 10.266, 7.622], [3.317, 3.191, 7.622], [0.38, 11.506, 6.736], [1.805, 4.431, 6.736], [2.372, 13.814, 6.606], [3.796, 6.739, 6.606], [-1.487, 9.098, 6.606], [-0.062, 2.023, 6.606], [-1.685, 11.241, 6.297], [-0.261, 4.166, 6.297], [0.232, 13.583, 6.298], [1.656, 6.509, 6.298], [1.37, 8.58, 6.499], [2.795, 1.505, 6.499], [3.445, 11.113, 6.504], [4.869, 4.039, 6.504], [-1.95, 13.413, 6.347], [-0.525, 6.339, 6.347], [5.266, 7.505, 5.5], [6.69, 0.43, 5.5], [3.1, 25.117, 15.924], [5.06, 27.07, 15.869], [3.49, 22.39, 15.979], [5.74, 24.251, 15.453], [0.443, 26.063, 16.161], [3.899, 19.526, 16.227], [5.965, 21.35, 16.257], [0.917, 23.228, 16.091], [4.555, 16.692, 15.929], [6.504, 18.576, 15.608], [1.333, 20.525, 15.837], [5.264, 13.806, 16.155], [7.19, 15.777, 16.058], [1.864, 17.691, 16.061], [2.664, 14.791, 15.782], [1.331, 24.81, 18.604], [3.353, 26.693, 18.577], [1.865, 21.974, 18.559], [3.914, 23.88, 18.51], [5.929, 25.759, 18.506], [2.42, 19.152, 18.626], [4.454, 21.056, 18.675], [6.497, 22.957, 18.581], [2.999, 16.321, 18.498], [5.036, 18.201, 18.555], [7.063, 20.076, 18.563], [3.58, 13.517, 18.596], [5.602, 15.399, 18.587], [7.617, 17.275, 18.569], [8.209, 14.436, 18.492], [-0.293, 24.495, 21.129], [1.733, 26.382, 21.129], [0.277, 21.665, 21.129], [2.303, 23.552, 21.129], [4.328, 25.438, 21.129], [0.847, 18.835, 21.129], [2.872, 20.722, 21.129], [4.898, 22.608, 21.129], [1.416, 16.005, 21.129], [3.442, 17.892, 21.129], [5.468, 19.778, 21.129], [1.986, 13.176, 21.129], [4.012, 15.062, 21.129], [6.038, 16.949, 21.129], [6.607, 14.119, 21.129], [2.788, 25.124, 23.496], [4.814, 27.01, 23.496], [3.358, 22.294, 23.496], [5.383, 24.18, 23.496], [0.192, 26.067, 23.496], [3.927, 19.464, 23.496], [5.953, 21.351, 23.496], [0.762, 23.237, 23.496], [4.497, 16.634, 23.496], [6.523, 18.521, 23.496], [1.332, 20.407, 23.496], [5.067, 13.804, 23.496], [7.093, 15.691, 23.496], [1.902, 17.578, 23.496], [2.472, 14.748, 23.496]]}, "structure_relaxed_by_DFT": {"cell_angstrom": [[7.217, 0.0, 0.0], [-2.849, 14.149, 0.0], [0.0, 0.0, 28.996]], "elements": ["Ta", "Ta", "Ta", "Ta", "Ta", "Ta", "N", "N", "N", "N", "Ta", "Ta", "Ta", "Ta", "Ta", "Ta", "N", "N", "Ta", "Ta", "Ta", "Ta", "Ta", "Ta", "N", "N", "N", "N", "Ta", "Ta", "Ta", "Ta", "Ta", "Ta", "N", "N", "Ta", "Ta", "Ta", "Ta", "Ta", "Ta", "N", "N", "N", "N", "Ta", "Ta", "Ta", "Ta", "Ta", "Ta", "N", "N", "Ta", "Ta", "Ta", "Ta", "Ta", "Ta", "N", "N", "N", "N", "Ta", "Ta", "Ta", "Ta", "Ta", "Ta", "N", "N", "Au", "Au", "Au", "Au", "Au", "Au", "Au", "Au", "Au", "Au", "Au", "Au", "Au", "Au", "Au", "Au", "Au", "Au", "Au", "Au", "Au", "Au", "Au", "Au", "Au", "Au", "Au", "Au", "Au", "Au", "Au", "Au", "Au", "Au", "Au", "Au", "Au", "Au", "Au", "Au", "Au", "Au", "Au", "Au", "Au", "Au", "Au", "Au", "Au", "Au", "Au", "Au", "Au", "Au", "Au", "Au", "Au", "Au", "Au", "Au"], "positions_angstrom": [[-0.986, 12.59, 13.582], [0.542, 5.552, 13.527], [4.34, 10.304, 13.643], [5.881, 3.223, 13.599], [2.355, 7.865, 13.678], [3.776, 0.711, 13.572], [4.143, 12.364, 13.379], [5.665, 5.262, 13.336], [0.304, 7.623, 13.343], [1.714, 0.547, 13.36], [-0.078, 9.718, 13.223], [1.524, 2.676, 13.342], [2.042, 12.186, 13.326], [3.532, 5.097, 13.278], [5.404, 7.373, 13.204], [6.86, 0.324, 13.214], [3.87, 8.642, 12.404], [5.319, 1.569, 12.381], [2.385, 9.859, 11.354], [3.831, 2.784, 11.348], [4.312, 12.21, 11.254], [5.765, 5.133, 11.228], [0.479, 7.508, 11.23], [1.885, 0.426, 11.243], [0.251, 9.65, 11.14], [1.699, 2.58, 11.187], [2.162, 11.988, 11.19], [3.613, 4.912, 11.161], [1.981, 14.144, 10.959], [3.383, 7.072, 10.965], [-1.926, 9.419, 10.945], [-0.451, 2.347, 10.961], [0.053, 11.773, 10.934], [1.494, 4.689, 10.944], [-1.416, 12.969, 9.943], [0.027, 5.896, 9.932], [5.746, 7.113, 8.975], [7.17, 0.038, 8.975], [0.46, 9.472, 8.974], [1.884, 2.397, 8.974], [2.39, 11.829, 8.974], [3.814, 4.754, 8.974], [2.184, 13.968, 8.788], [3.608, 6.893, 8.788], [-1.678, 9.251, 8.788], [-0.253, 2.177, 8.788], [-1.838, 11.378, 8.619], [-0.414, 4.303, 8.619], [0.067, 13.706, 8.619], [1.492, 6.631, 8.619], [3.411, 9.024, 8.574], [4.836, 1.95, 8.574], [1.892, 10.266, 7.622], [3.317, 3.191, 7.622], [0.38, 11.506, 6.736], [1.805, 4.431, 6.736], [2.372, 13.814, 6.606], [3.796, 6.739, 6.606], [-1.487, 9.098, 6.606], [-0.062, 2.023, 6.606], [-1.685, 11.241, 6.297], [-0.261, 4.166, 6.297], [0.232, 13.583, 6.298], [1.656, 6.509, 6.298], [1.37, 8.58, 6.499], [2.795, 1.505, 6.499], [3.445, 11.113, 6.504], [4.869, 4.039, 6.504], [-1.95, 13.413, 6.347], [-0.525, 6.339, 6.347], [5.266, 7.505, 5.5], [6.69, 0.43, 5.5], [3.146, 25.147, 15.897], [5.107, 27.112, 15.815], [3.496, 22.403, 15.896], [5.802, 24.32, 15.339], [0.495, 26.115, 16.174], [3.922, 19.613, 16.18], [5.984, 21.44, 16.263], [0.94, 23.294, 16.067], [4.558, 16.756, 15.914], [6.503, 18.617, 15.537], [1.328, 20.588, 15.702], [5.288, 13.861, 16.093], [7.212, 15.838, 16.001], [1.884, 17.768, 16.041], [2.701, 14.858, 15.689], [1.359, 24.806, 18.555], [3.368, 26.696, 18.489], [1.885, 21.961, 18.47], [3.939, 23.877, 18.404], [5.94, 25.768, 18.422], [2.45, 19.146, 18.555], [4.477, 21.059, 18.618], [6.526, 22.968, 18.555], [3.02, 16.318, 18.413], [5.063, 18.198, 18.459], [7.092, 20.055, 18.46], [3.596, 13.528, 18.548], [5.629, 15.401, 18.508], [7.644, 17.267, 18.514], [8.227, 14.439, 18.384], [-0.305, 24.476, 20.982], [1.72, 26.363, 20.982], [0.265, 21.646, 20.982], [2.29, 23.533, 20.982], [4.316, 25.42, 20.982], [0.834, 18.816, 20.982], [2.86, 20.703, 20.982], [4.886, 22.59, 20.982], [1.404, 15.987, 20.982], [3.43, 17.873, 20.982], [5.456, 19.76, 20.982], [1.974, 13.157, 20.982], [4.0, 15.043, 20.982], [6.025, 16.93, 20.982], [6.595, 14.1, 20.982], [2.776, 25.105, 23.349], [4.801, 26.992, 23.349], [3.345, 22.275, 23.349], [5.371, 24.162, 23.349], [0.18, 26.048, 23.349], [3.915, 19.445, 23.349], [5.941, 21.332, 23.349], [0.75, 23.218, 23.349], [4.485, 16.616, 23.349], [6.511, 18.502, 23.349], [1.32, 20.389, 23.349], [5.055, 13.786, 23.349], [7.08, 15.672, 23.349], [1.889, 17.559, 23.349], [2.459, 14.729, 23.349]]}, "work_of_adhesion_is_capped": "The calculated work to part is larger than the metal's own work of cohesion, so the work of adhesion is the latter. The work to part is the interface's, and a margin of under about 0.1 J/m² doesn't settle which would break first.", "run_times": ["search of a film's placings with PET-MAD (132 atoms): 88 s on 16 vCPUs (Intel Xeon).", "r²SCAN+rVV10 relaxation of a slab, 5 runs (60 to 132 atoms): 70 to 453 s each on 16 vCPUs (AMD EPYC)."]}